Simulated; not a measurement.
{"property": "hyperfine couplings of a paramagnetic defect, as ESR and ENDOR would see them", "host": "monoclinic HfO₂", "formula": "HfO2", "defect": "Ba on a site of Hf next to a vacancy of O", "symbol": "Ba_Hf–v_O", "charge": -3, "spin_S": "1/2", "lies_on": "site 2 of O's 2 kinds (3 Hf at a mean 2.08 Å in the crystal)", "method": "Every coupling is calculated by DFT, and not measured, in the plane-wave PAW program VASP 6.6.1 (a patched build), with the tensors as in Szász, Hornos, Marsman and Gali (Phys. Rev. B 88, 075202). Each is under its method's name: the screened hybrid HSE06; DD-PBE0, an unscreened hybrid with a share of 1/ε∞ = 0.22 of exact exchange (with ε∞ from r²SCAN in our DFT code); the meta-GGA r²SCAN; or the GGA PBEsol. With less exact exchange a trapped carrier tends to spread further. The cell has 144 sites, on r²SCAN's lattice from our DFT code, with the Γ point alone, a cutoff of 400 eV and the PAW files Ba_sv, Hf_sv and O. The starting structure and the spin came from an earlier search over sites, shapes and spins, in r²SCAN and HSE06 in our DFT code. HSE06 relaxed it at that spin, aiming at forces under 0.05 eV/Å. Each method was then made self-consistent at that one structure and spin, from HSE06's orbitals. The contact term includes VASP's perturbative term for the core's polarisation at O, which VASP finds with a GGA's potential in every method. It leaves out the frozen core's polarisation at Ba and Hf. No quadrupole coupling is given for Hf, as the field gradient there depends too much on the PAW file or on spin–orbit coupling. The calculation is scalar-relativistic, with no spin–orbit coupling, and so has no g shift and no orbital term. It has no vibrations either. Nuclear spins, moments and abundances are from EasySpin's table, after Stone (IAEA INDC(NDS)-0658 and 0650).", "lab_check": "Couplings of a host's own d metal, or of a guest like it, with spin in its d shell are hardly checked, and may be as poor as those of other transition metals. For transition-metal guests' own nuclei, the method missed its check against 28 measured couplings: HSE06's median error in a coupling's size was 39%, with 8 within 30%. DD-PBE0's was 39%, r²SCAN's 51% and PBEsol's 48%. Even the 16 d³ and d⁵ ions of V to Fe, which have little orbital moment, were all too small in size in HSE06, by 30 to 57%. The 5 d⁷ and d⁸ ions of Co, Ni and Cu, whose orbital term is left out, were all too large, by 15 to 216%. For nuclei other than transition-metal guests' own, the method passed its check against 73 measured couplings of 45 centres: HSE06's median error in a coupling's size was 7%, with 65 within 30%. DD-PBE0's was 7%, r²SCAN's 10% and PBEsol's 19%. HSE06's median error in 16 measured quadrupole couplings' sizes was 8%, and 58 of 71 centres had the point group of their source's model. Signs weren't checked, and many of the measured values were read from abstracts or from others' tables. Another 8 measured centres have no finished calculation.", "known_error": "In tests in HSE06 on a few centres, the largest coupling of the atom with the most spin changed by up to 7% in a cell twice as large (5 centres, in SiC, AlN, Si₃N₄ and HfO₂), by up to 3% with a higher cutoff and finer grids (9 centres), and by under 1% when relaxed further (10). In the first two of those tests, weaker couplings changed by up to 11% and 6%. All of those were at the Γ point. For five more centres in smaller cells of InGaZnO₄, In₂O₃ and ZnO, three of them at a mean-value point, the higher cutoff and finer grids changed none by over 4%. In narrower gaps the spin reaches further, and the errors are larger: for Se⁺ in Si, in PBEsol, 512 sites on a mesh changed the nearest Si's coupling by about 20%, and a weaker one by over a factor of two. Each PAW file was tested on a few small radicals or free ions, against all-electron X2C in PySCF in the same functional, with the coupling's operator by our own code. Each isotope below has VASP's error in a for the worst test with s-like spin, and for the worst with pure p or d spin, whose a comes from polarisation alone, where there was such a test. Those errors are percentages of the all-electron HSE06 value, and a positive one lies on the side away from zero. With p or d spin, much of r²SCAN's and PBEsol's difference from HSE06 in a is this error in the core's treatment, so b and the atoms' spins compare the functionals more fairly. The field gradients weren't tested in that way. Quadrupole couplings of B, Zn, Ga, Ge and In may be somewhat off. Searching 61 defects again, with three times the random moves, found a lower state at 7 of their 183 stable charges (4%).", "definitions": "Couplings are for H = S·A·I, with the state's whole spin S, and include the sign of the isotope's magnetic moment. The isotropic part a is the contact term. The axial part b is half of the dipolar principal value of largest size, so an axial tensor has a + 2b along its axis and a − b across it. At g = 2, 28.0 MHz splits a line by 1 mT. Vzz is the electric field gradient's principal value of largest size, and η is |Vxx − Vyy|/|Vzz|. In the methods other than HSE06, b and Vzz are from the principal values whose axes lie nearest to HSE06's. An atom's spin is the net spin, in electrons, of all the space that is nearer to it than to any other atom, so a vacancy's is shared among its neighbours. The parts by angular momentum are those within its PAW sphere, which misses much of a diffuse orbital and can take in some of a neighbour's. Places are in Å from the defect's middle. They and the axes are in the Cartesian frame of the primitive cell below. A small v is a vacancy.", "notes": ["Spin lies in the d shell of Hf. Except in high-spin d⁵ and octahedral d³, the missing orbital term can change its couplings by up to a factor of three, or even their sign."], "structure_in_HSE06": {"in_words": "One Ba lies 0.49 Å from a 7-fold site of Hf, with 7 O at 2.39 to 3.08 Å. A 3-fold site of O is empty, 1.63 Å from the Ba.", "atoms_as_element_x_y_z_spin": ["Ba 0.68 0.39 0.21 0.02", "Hf -1.90 -1.80 0.39 0.40", "Hf -1.48 0.19 -2.14 0.04", "O -0.11 2.57 0.80 0.00", "O 1.94 -1.01 1.72 0.00", "O 0.19 1.33 -2.08 0.00", "O 2.31 -1.04 -1.20 0.00", "O -1.02 -1.16 2.25 0.02", "O 2.26 1.82 1.86 0.00", "O -0.06 -2.86 0.70 0.03", "O -3.18 -0.89 -1.20 0.04", "O 2.70 1.86 -1.02 0.00", "O -0.21 -1.27 -2.85 0.07"]}, "spin_on_all_atoms_by_element": {"HSE06": {"Ba": 0.02, "Hf": 0.64, "O": 0.33}, "DD-PBE0": {"Ba": 0.02, "Hf": 0.64, "O": 0.34}, "r²SCAN": {"Ba": 0.02, "Hf": 0.65, "O": 0.33}, "PBEsol": {"Ba": 0.03, "Hf": 0.64, "O": 0.33}}, "isotopes": {"¹³⁷Ba": {"I": "3/2", "γ/2π_MHz/T": 4.763, "Q_barn": 0.245, "natural_abundance_percent": 11.232, "tests_on_radicals": {"with s-like spin": {"all_electron_a_in_HSE06_MHz": 1901, "VASP's_error_percent": {"HSE06": 4, "r²SCAN": -5, "PBEsol": 5}}, "VASP's_error_in_b_in_HSE06_percent": 4}}, "¹⁷⁷Hf": {"I": "7/2", "γ/2π_MHz/T": 1.728, "Q_barn": 3.37, "natural_abundance_percent": 18.6, "tests_on_radicals": {"with pure d spin": "none", "with s-like spin": {"all_electron_a_in_HSE06_MHz": 511, "VASP's_error_percent": {"HSE06": 10, "r²SCAN": 10, "PBEsol": 12}}, "VASP's_error_in_b_in_HSE06_percent": -7}}, "¹⁷O": {"I": "5/2", "γ/2π_MHz/T": -5.774, "Q_barn": -0.0256, "natural_abundance_percent": 0.038, "tests_on_radicals": {"with s-like spin": {"all_electron_a_in_HSE06_MHz": -275, "VASP's_error_percent": {"HSE06": 3, "r²SCAN": 15, "PBEsol": 6}}, "with pure p spin": {"all_electron_a_in_HSE06_MHz": -58.8, "VASP's_error_percent": {"HSE06": 5, "r²SCAN": 69, "PBEsol": 19}}, "VASP's_error_in_b_in_HSE06_percent": 2}}}, "about_the_shells": "No symmetry was imposed on the runs. The approximate point group has those of the crystal's operations that keep the nearby atoms within 0.07 Å (0.2 Å in a flexible network, if its bonds match), and the main spins and their couplings within 15%, in HSE06 or on a mesh if one was run. Spins and tensors are averaged over it, since the supercell and its k-point often have less symmetry than the defect. Where they split like nuclei by more than that, the group found is too low. A shell is the nuclei of one element that lie about as far from the defect's middle and whose principal values match within about 5% of the largest, by symmetry or by chance. Its values are their mean, and its place, neighbours and axis are those of one of them. Only the defect's own atoms, those with the most spin and the most strongly coupled are given, and none that lies nearly as close to the defect's image in the next cell. The values are for one frozen structure, whose spin can be gathered on fewer atoms than ESR finds. A real centre that hops or tunnels between like distortions shows their average, and one on another of the host's sites may differ.", "approximate_point_group": "C1", "shells": [{"nucleus": "¹³⁷Ba", "count": 1, "role": "the defect's own", "place_Å": "0.68 0.39 0.21", "from_the_nearest_atom_with_the_most_spin_Å": 3.39, "neighbours": "7 O at 2.39 to 3.08 Å", "spin_on_each_atom": {"HSE06": 0.023, "DD-PBE0": 0.024, "r²SCAN": 0.022, "PBEsol": 0.033}, "spin_in_its_sphere_in_HSE06": {"p": 0.003, "d": 0.007}, "isotropic_a_MHz": {"HSE06": -4.59, "DD-PBE0": -2.56, "r²SCAN": 0.46, "PBEsol": 25.3}, "axial_b_MHz": {"HSE06": 7.89, "DD-PBE0": 8.01, "r²SCAN": 9.02, "PBEsol": 9.06}, "principal_values_in_HSE06_MHz": [-15.4, 11.2, -9.61], "axis_of_b_in_HSE06": "0.21 0.86 0.46", "quadrupole_coupling_eQVzz/h_MHz": {"HSE06": -116, "DD-PBE0": -116, "r²SCAN": -122, "PBEsol": -114}, "η_in_HSE06": 0.64}, {"nucleus": "¹⁷⁷Hf", "count": 1, "role": "the one with the most spin in HSE06", "place_Å": "-1.90 -1.80 0.39", "neighbours": "6 O at 2.15 to 2.41 Å", "spin_on_each_atom": {"HSE06": 0.398, "DD-PBE0": 0.392, "r²SCAN": 0.388, "PBEsol": 0.333}, "spin_in_its_sphere_in_HSE06": {"s": 0.006, "p": 0.006, "d": 0.263}, "isotropic_a_MHz": {"HSE06": 137, "DD-PBE0": 136, "r²SCAN": 167, "PBEsol": 148}, "axial_b_MHz": {"HSE06": -9.54, "DD-PBE0": -9.65, "r²SCAN": -8.07, "PBEsol": -8.94}, "principal_values_in_HSE06_MHz": [153, 140, 118], "axis_of_b_in_HSE06": "0.75 0.15 0.64"}, {"nucleus": "¹⁷O", "count": 1, "place_Å": "-0.21 -1.27 -2.85", "from_the_nearest_atom_with_the_most_spin_Å": 3.69, "neighbours": "3 Hf at 2.06 to 2.11 Å", "spin_on_each_atom": {"HSE06": 0.068, "DD-PBE0": 0.069, "r²SCAN": 0.07, "PBEsol": 0.067}, "spin_in_its_sphere_in_HSE06": {"s": 0.003, "p": 0.018}, "isotropic_a_MHz": {"HSE06": -24.5, "DD-PBE0": -24.5, "r²SCAN": -27.8, "PBEsol": -21.5}, "core's_part_of_a_in_HSE06_MHz": 2.85, "axial_b_MHz": {"HSE06": -4.23, "DD-PBE0": -4.28, "r²SCAN": -4.62, "PBEsol": -4.05}, "principal_values_in_HSE06_MHz": [-32.9, -20.5, -20.0], "axis_of_b_in_HSE06": "-0.22 -0.32 0.92", "quadrupole_coupling_eQVzz/h_MHz": {"HSE06": 1.35, "DD-PBE0": 1.3, "r²SCAN": 1.15, "PBEsol": 1.05}, "η_in_HSE06": 0.15}, {"nucleus": "¹⁷⁷Hf", "count": 1, "place_Å": "-1.48 0.19 -2.14", "from_the_nearest_atom_with_the_most_spin_Å": 3.25, "neighbours": "6 O at 2.02 to 2.32 Å", "spin_on_each_atom": {"HSE06": 0.037, "DD-PBE0": 0.041, "r²SCAN": 0.044, "PBEsol": 0.082}, "spin_in_its_sphere_in_HSE06": {"p": 0.002, "d": 0.008}, "isotropic_a_MHz": {"HSE06": 10.3, "DD-PBE0": 13.9, "r²SCAN": 17.5, "PBEsol": 53.1}, "axial_b_MHz": {"HSE06": 4.2, "DD-PBE0": 4.32, "r²SCAN": 4.47, "PBEsol": 4.92}, "principal_values_in_HSE06_MHz": [18.7, 10.0, 2.26]}, {"nucleus": "¹⁷⁷Hf", "count": 1, "place_Å": "-3.95 0.67 0.05", "from_the_nearest_atom_with_the_most_spin_Å": 3.23, "neighbours": "7 O at 2.11 to 2.24 Å", "spin_on_each_atom": {"HSE06": 0.118, "DD-PBE0": 0.116, "r²SCAN": 0.11, "PBEsol": 0.087}, "spin_in_its_sphere_in_HSE06": {"s": 0.001, "p": 0.002, "d": 0.096}, "isotropic_a_MHz": {"HSE06": -10.9, "DD-PBE0": -10.3, "r²SCAN": -12.3, "PBEsol": -5.82}, "axial_b_MHz": {"HSE06": 4.51, "DD-PBE0": 4.53, "r²SCAN": 3.87, "PBEsol": 3.51}, "principal_values_in_HSE06_MHz": [-16.1, -14.8, -1.91], "axis_of_b_in_HSE06": "0.99 -0.13 0.09"}, {"nucleus": "¹⁷⁷Hf", "count": 1, "place_Å": "-4.49 -2.35 2.67", "from_the_nearest_atom_with_the_most_spin_Å": 3.49, "neighbours": "7 O at 2.05 to 2.24 Å", "spin_on_each_atom": {"HSE06": 0.006, "DD-PBE0": 0.006, "r²SCAN": 0.007, "PBEsol": 0.005}, "spin_in_its_sphere_in_HSE06": {"d": 0.006}, "isotropic_a_MHz": {"HSE06": 12.2, "DD-PBE0": 12.3, "r²SCAN": 11.5, "PBEsol": 11.0}, "axial_b_MHz": {"HSE06": 0.53, "DD-PBE0": 0.54, "r²SCAN": 0.47, "PBEsol": 0.48}, "principal_values_in_HSE06_MHz": [13.3, 12.0, 11.4], "axis_of_b_in_HSE06": "0.26 0.78 -0.57"}, {"nucleus": "¹⁷O", "count": 1, "place_Å": "-2.13 1.74 -3.58", "from_the_nearest_atom_with_the_most_spin_Å": 5.32, "neighbours": "4 Hf at 2.13 to 2.23 Å", "spin_on_each_atom": {"HSE06": 0.004, "DD-PBE0": 0.004, "r²SCAN": 0.005, "PBEsol": 0.007}, "spin_in_its_sphere_in_HSE06": {"s": 0.001, "p": 0.003}, "isotropic_a_MHz": {"HSE06": -8.53, "DD-PBE0": -8.68, "r²SCAN": -9.8, "PBEsol": -10.3}, "core's_part_of_a_in_HSE06_MHz": 0.31, "axial_b_MHz": {"HSE06": -0.79, "DD-PBE0": -0.8, "r²SCAN": -0.89, "PBEsol": -0.77}, "principal_values_in_HSE06_MHz": [-10.1, -7.94, -7.55], "axis_of_b_in_HSE06": "0.18 -0.55 0.81", "quadrupole_coupling_eQVzz/h_MHz": {"HSE06": -1.09, "DD-PBE0": -1.09, "r²SCAN": -1.06, "PBEsol": -1.04}, "η_in_HSE06": 0.54}, {"nucleus": "¹⁷O", "count": 1, "place_Å": "-2.98 -3.51 1.71", "from_the_nearest_atom_with_the_most_spin_Å": 2.41, "neighbours": "4 Hf at 2.11 to 2.41 Å", "spin_on_each_atom": {"HSE06": 0.011, "DD-PBE0": 0.011, "r²SCAN": 0.012, "PBEsol": 0.012}, "spin_in_its_sphere_in_HSE06": {"s": 0.001, "p": 0.004}, "isotropic_a_MHz": {"HSE06": -7.36, "DD-PBE0": -7.31, "r²SCAN": -9.04, "PBEsol": -8.52}, "core's_part_of_a_in_HSE06_MHz": 0.7, "axial_b_MHz": {"HSE06": -1.16, "DD-PBE0": -1.17, "r²SCAN": -1.36, "PBEsol": -1.31}, "principal_values_in_HSE06_MHz": [-9.68, -6.4, -6.0], "axis_of_b_in_HSE06": "0.12 0.97 -0.21", "quadrupole_coupling_eQVzz/h_MHz": {"HSE06": -0.74, "DD-PBE0": -0.76, "r²SCAN": -0.82, "PBEsol": -0.89}, "η_in_HSE06": 0.44}], "agreement_between_methods": {"about": "Each is against HSE06. The overlap is 1 − Σ|s − s′|/Σ(|s| + |s′|) over all atoms, and is 1 where their spins are the same. The counts and the mean are over the shells above that have a principal value of 5 MHz or more in HSE06, and the mean is of the changes' sizes, in the principal value whose axis lies nearest to that of HSE06's largest. DD-PBE0 has nearly HSE06's share of exact exchange in this host, so their agreement is little test.", "DD-PBE0": {"overlap_of_the_atoms'_spins": 0.99, "shells_with_the_same_sign_of_a": "8 of 8", "same_strongest_shell": true, "mean_change_in_the_largest_principal_value_percent": 5}, "r²SCAN": {"overlap_of_the_atoms'_spins": 0.97, "shells_with_the_same_sign_of_a": "7 of 8", "same_strongest_shell": true, "mean_change_in_the_largest_principal_value_percent": 18}, "PBEsol": {"overlap_of_the_atoms'_spins": 0.86, "shells_with_the_same_sign_of_a": "7 of 8", "same_strongest_shell": true, "mean_change_in_the_largest_principal_value_percent": 67}}, "host_crystal": {"space_group": "P2_1/c", "primitive_cell_Å": ["5.1136 0.0000 -0.0068", "0.0000 5.1816 0.0000", "-0.8647 0.0000 5.2237"], "supercell_matrix": [[-1, 2, -1], [1, 2, 1], [2, -1, -1]], "nearest_image_Å": 12.4}, "run_times": ["a rough start in PBEsol or PBEsol+U, an HSE06 relaxation, and the couplings in HSE06 and then in the three other methods, in VASP (143 atoms): 8,653 s on 16 vCPUs (AMD EPYC)."]}